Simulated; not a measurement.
{"formula": "GaAlAs2", "space_group": "R3m", "property": "point defect", "of": {"defect": "interstitial H"}, "method": {"name": "r²SCAN supercell at one k-point, searched from several starting structures in PBEsol, corrected for its size, and set against HSE06's band edges", "program": "VASP 6.6.1, with our DFT code for the band edges and the permittivity, and pydefect 0.10.1 for the correction", "known_error": "Hydrogen's levels were 0.07 eV from measured ones on average in eight semiconductors; formation energies were 0.5 eV off for Schottky and Frenkel pairs, nearly all in halides, and a like calculation of neutral oxygen vacancies was 0.8 eV off."}, "notes": ["Charges from +1 to −1 were calculated, in a supercell of 48 atoms whose images lie 10.6 Å apart. There, at one mean-value k-point, away from Γ, VASP relaxed twelve defect structures with PBEsol, and then, with r²SCAN, the best at each charge that the defect held. A relaxation stops, often at its first step in the second functional, once it is predicted to gain under 4 meV more in the first or 8 meV in the second, and that gain is counted. One that runs out of steps may have up to 50 meV left. The size correction (after Kumagai and Oba) uses a static permittivity of 11.7 to 11.8 by axis.", "H₂ is taken as no richer than at 1000 K and 1 bar, and all else is at 0 K.", "Only its likeliest places were calculated, so a lower one may have been missed. Only the nearest neighbours are listed, so longer bonds may be left out.", "The remaining notes are on the crystal's structure and ground state.", "The gap in r²SCAN is typically 20 to 30% too narrow, by our tests."], "structure": {"cell": {"a": 4.012, "c": 19.652}, "sites": [["Ga", "3a", 0, 0, 0], ["Al", "3a", 0, 0, 0.4995], ["As", "3a", 0, 0, 0.125], ["As", "3a", 0, 0, 0.6247]], "relaxed_in": "r²SCAN", "starting_structure": "a calculated one from the Materials Project"}, "values": {"host_band_gap_eV": 1.72, "stable_charges": [1, -1], "transition_levels": [{"charges": "+1/-1", "above_valence_band_eV": 0.82, "below_conduction_band_eV": 0.9}], "formation_energy_with_fermi_level_at_valence_band_top_eV": {"+1": 1.35, "-1": 2.99}, "formation_energy_with_fermi_level_in_mid_gap_eV": 2.13, "growth_for_these_energies": {"favours_the_defect": "most", "chemical_potentials_from_elements_at_0_K_eV": {"H": -0.71}, "in_equilibrium_with": ["H₂ gas at 1000 K and 1 bar"]}}, "ground_state": {"method": "r²SCAN", "program": "our DFT code", "energy_above_hull_meV_per_atom": 3, "magnetic_order": "none"}, "notes_on_the_results": {"notes": ["Aligned by the mean electrostatic potential, HSE06's valence-band top lies 0.20 eV below r²SCAN's, and its conduction-band bottom 0.19 eV above r²SCAN's, whose gap is 1.32 eV with the supercell's settings. Unless it is said below, a deep level stays put while those edges move, so its depth changes by that edge's shift.", "The level (+1/−1) takes more than one electron at once (negative U), and there the charge 0 lies 0.78 eV higher by a hydrogen-like estimate.", "At a charge of +1, it has 1 As at 1.51 Å and 1 Al at 1.83 Å. At a charge of −1, it has 3 Al at 1.89 to 2.20 Å."]}, "run_times": {"this_property": ["Our DFT code, r²SCAN single point (4 atoms, 108 k-points): 4 s on 4 vCPUs (AMD EPYC).", "Our DFT code, HSE06 single point with band energies (4 atoms, 196 k-points, bands at 1 k-point): 27 s on 16 vCPUs (AMD EPYC).", "Our DFT code, r²SCAN single point with band energies (4 atoms, 196 k-points, bands at 4 k-points): 8 s on 4 vCPUs (AMD EPYC).", "Our DFT code, r²SCAN DFPT Γ-point phonons, permittivity and Born charges with their ground state (4 atoms, 256 k-points, 864-point k-mesh for the density and further k-points of its own for the field's response): 47 s on 4 vCPUs (AMD EPYC 9R45).", "pydefect, finite-size charge corrections, 12 runs: 2 to 3 s each on 4 vCPUs (AMD EPYC), summing to 29 s.", "Its runs, timed or not, include those on the perfect crystal, and any on an element, but not those behind its hull of competing phases."]}}